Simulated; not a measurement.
{"formula": "HfTiS4", "space_group": "P2/m", "property": "spin–orbit splittings at the band edges", "method": {"name": "r²SCAN with spin–orbit coupling", "program": "dft", "known_error": "In our tests on 11 semiconductors with no atom heavier than tellurium, r²SCAN's split-off energies were typically 5% under the measured ones (in Carrier and Wei, arXiv:cond-mat/0403409), while its gaps are usually too narrow, and its spin splittings have had only one test against measurement (Sakano et al., arXiv:1205.3005)."}, "notes": ["The bands, and so the gap, were made self-consistent with spin–orbit coupling, with no atom moved.", "The crystal has an inversion, which with time reversal keeps every level twofold, so no band's spins are split.", "Coordinates of k are in the reciprocal axes of the conventional cell."], "caution": "The crystal's structure or ground state is in some doubt; see the notes after the results.", "structure": {"cell": {"a": 6.107, "b": 3.527, "c": 5.803, "beta": 90.07}, "sites": [["Hf", "1a", 0, 0, 0], ["Ti", "1e", 0.5, 0.5, 0], ["S", "2m", 0.344, 0, 0.2415], ["S", "2n", 0.1769, 0.5, 0.7517]], "relaxed_in": "r²SCAN+rVV10", "starting_structure": "a calculated one from the Alexandria database"}, "values": {"r²SCAN_gap_without_the_coupling_eV": 0.57, "r²SCAN_gap_with_the_coupling_eV": 0.55, "valence_top_at": "Γ", "conduction_bottom_at": "zone-boundary point k = (0, 0, 0.5)", "valence_spin_splitting_meV": 0, "valence_spin_splitting_coefficient_α_eV_Å": 0, "conduction_spin_splitting_meV": 0, "conduction_spin_splitting_coefficient_α_eV_Å": 0}, "ground_state": {"method": "r²SCAN+rVV10", "program": "dft", "energy_above_hull_meV_per_atom": 18, "magnetic_order": "none"}, "notes_on_the_results": {"notes": ["Without the coupling, neither edge is a threefold level that lies clear of the other bands, so no split-off energy is given.", "The remaining notes are on the crystal's structure and ground state.", "At its size, the gap in r²SCAN+rVV10 is typically 20 to 40% too narrow, by our tests, and can be under half the real one."]}, "run_times": {"this_property": ["r²SCAN single point, 2 runs (6 atoms): 6 s (72 k-points) and 12 s (288 k-points) on 4 vCPUs (AMD EPYC).", "r²SCAN single point with band energies (6 atoms, 180 k-points, bands at 290 k-points): 9 s on 16 vCPUs (AMD EPYC).", "r²SCAN single point with band energies (6 atoms, 180 k-points, bands at 66 k-points): 11 s on 4 vCPUs (AMD EPYC).", "r²SCAN+SOC single point with band energies (6 atoms, 128 k-points, with a search for the band edges over many further k-points): 9 s on 16 vCPUs (AMD EPYC).", "Together these used 6.7 vCPU-minutes."]}}